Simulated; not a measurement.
{"formula": "MgZr5Sn3", "space_group": "P6_3/mcm", "property": "relaxed structure and formation energy", "method": {"name": "r²SCAN", "program": "dft", "known_error": "On alloys and other crystals with few anions or none in our tests, it missed measured formation enthalpies by 0.05 eV per atom and volumes by 1.5% on average. Its competing phases and elements may have used any of our builds. Put on one zero, their energies agreed within 0.13 meV per atom in nine of ten, but about one magnetic run in fifty ended in another state."}, "notes": ["A learned potential took the relaxation's first steps, and DFT finished it. No distortion of lower symmetry was looked for, except any that an order of spins or orbitals brings, so the crystal may be unstable against one.", "The values with spin–orbit coupling rest on a further run, with no atom moved and the spins started along c. All the others leave it out.", "The hull is built from a list of measured and predicted phases of these elements, in the same method. Most of those were relaxed by a learned potential and then loosely by DFT, which in a few left the potential's cell as it was.", "In our tests the cohesive energies of 22 transition metals missed by 0.4 eV per atom on average, and a compound carries its elements' errors in proportion.", "The states at the Fermi level are averaged over about 0.1 eV.", "A label such as Zr1 counts that element's sites, in the structure's order.", "The formation energy is relative to hcp Mg, ω-Zr (lower in r²SCAN than its usual form) and grey Sn.", "Our list of phases has no other structure of this formula, so none was compared.", "r²SCAN puts grey tin, the reference for Sn, about 0.1 eV per atom too far below white tin, the metal (against the real difference in Mehl et al., arXiv:2010.07168). So a metal's formation energy can be about 0.1 eV too high for each Sn atom, as our fit to measured intermetallics also finds, with a wide scatter. That changes its energy above the hull only where elemental Sn is a competing phase."], "caution": "Some of these results are doubtful; see the notes after them.", "structure": {"cell": {"a": 8.731, "c": 5.972}, "sites": [["Mg", "2b", 0, 0, 0], ["Zr", "4d", "1/3", "2/3", 0], ["Zr", "6g", 0.29, 0, 0.25], ["Sn", "6g", 0.6279, 0, 0.25]], "relaxed_in": "r²SCAN", "before_relaxation": {"source": "a guess, made by putting other elements into another crystal's structure, and relaxing or resizing it with learned potentials", "space_group": "P6_3/mcm", "cell": {"a": 8.761, "c": 5.955}, "sites": [["Mg", "2b", 0, 0, 0], ["Zr", "4d", "1/3", "2/3", 0], ["Zr", "6g", 0.2955, 0, 0.25], ["Sn", "6g", 0.6314, 0, 0.25]]}}, "values": {"formation_energy_eV_per_atom": -0.507, "energy_above_hull_meV_per_atom": 56, "cohesive_energy_eV_per_atom": 4.95, "band_gap_eV": 0.0, "states_at_fermi_level_per_eV_per_atom": 0.77, "unenhanced_sommerfeld_coefficient_mJ_per_K2_per_mol_of_atoms": 1.82, "density_g_per_cm3": 7.05, "volume_Å3_per_atom": 21.9, "magnetic_order": "ferromagnetic", "kind_of_order_is_decided_in_this_method": false, "net_moment_μB_per_formula_unit": 0.4, "formation_energy_with_spin_orbit_eV_per_atom": -0.508, "band_gap_with_spin_orbit_eV": 0.0, "dimensions_of_bonding": 3, "is_polar": false, "nearest_neighbours_Å": {"Mg–Zr": 2.94, "Zr–Sn": 2.95, "Zr–Zr": 2.99}, "neighbours": {"Mg": "6 Zr at 2.94 Å and 2 Mg at 2.99 Å", "Zr1": "8 Zr (2 at 2.99 and 6 at 3.46 Å) and 6 Sn at 3.13 Å", "Zr2": "2 Mg at 2.94 Å, 5 Sn (1 at 2.95, 2 at 2.96 and 2 at 3.07 Å) and 4 Zr at 3.46 Å", "Sn": "9 Zr at 2.95 to 3.13 Å"}, "shortest_distances_of_other_pairs_Å": {"Mg–Sn": 3.58, "Sn–Sn": 3.73}, "lowest_mixture_of_other_formulas": [{"formula": "Zr5Sn3", "space_group": "P6_3/mcm", "share_of_atoms": 0.889, "formation_energy_eV_per_atom": -0.633, "structure_is_from": "the Materials Project"}, {"formula": "Mg", "share_of_atoms": 0.111}], "energy_above_that_mixture_meV_per_atom": 56}, "notes_on_the_results": {"notes": ["Its moments are too faint for the states to be ranked, so the kind of order isn't decided.", "The relaxed crystal is itself among the listed phases, one built by analogy with a form of Zr₅ZnSn₃.", "DFT often gives a metal weak moments that the real one lacks, so this one's may not be real.", "Its states at the Fermi level have no value with spin–orbit coupling, since the ground state and the further runs with it and without it don't all have the same net moment, which may or may not be the coupling's doing."]}, "run_times": {"relaxation_and_ground_state": ["The learned potential PET-MAD, first guess at the structure, which DFT may not use (18 atoms): 14 s on 4 vCPUs (AMD EPYC).", "r²SCAN single point, 6 runs (18 atoms): from 22 s (96 k-points, light settings) to 1.8 min (96 k-points, spin-polarised, light settings) on 4 vCPUs (Intel Xeon), summing to 5.5 min.", "r²SCAN single point, 5 runs (spin-polarised): from 20 s (18 atoms, 96 k-points, light settings) to 46 s (36 atoms, 48 k-points, light settings) on 16 vCPUs (Intel Xeon), summing to 2.7 min.", "r²SCAN relaxation (18 atoms, 175 k-points, spin-polarised, 6 steps): 1.7 min on 16 vCPUs (Intel Xeon).", "r²SCAN single point with band energies (18 atoms, 324 k-points, bands at 78 k-points, spin-polarised): 69 s on 16 vCPUs (Intel Xeon).", "r²SCAN single point with density of states (18 atoms, 80 k-points, 640-point k-mesh for the density of states, spin-polarised): 46 s on 16 vCPUs (Intel Xeon).", "r²SCAN+SOC single point with density of states (18 atoms, 80 k-points, 640-point k-mesh for the density of states): 2.9 min on 16 vCPUs (Intel Xeon).", "Together these used 2.9 vCPU-hours."]}}